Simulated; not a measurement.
{"formula": "AuBi2", "space_group": "P-3m1", "property": "optical response and colour of a metal", "method": {"name": "r²SCAN+rVV10", "program": "dft", "known_error": "In our tests on 21 metals, its reflectance near 633 nm missed the measured one by 4 percentage points in the median, but by 19 to 28 in copper, TiN and AuAl₂, and in an earlier test by 38 in VN."}, "notes": ["The spectrum is that of independent particles, without local fields or spin–orbit coupling. The free electrons' damping isn't calculated, but taken as 0.1 eV. The transitions between bands are smeared by 0.1 eV, and their lifetimes, which would smooth peaks and dips, are left out.", "A reflectance is a flat surface's at normal incidence, and the colour is that of its mirror reflection in daylight. They and ε are means over polarisations. The film is free-standing and has that mean ε, and the sunlight is AM1.5G. The sphere is far smaller than the wavelength, and a value for a range is a mean over photon energy.", "r²SCAN+rVV10 puts the filled d bands of Au too high, so any transitions from them begin too low, in a true metal by some tenths of an eV. Local fields would change ε most for light polarised perpendicular to its layers.", "The lowest plasmon is taken as the first energy at which ε₁ rises through zero with an ε₂ under 2, or under 5 if that zero is sharp. The strongest peak of energy loss can lie far higher. Over 8 eV ε₁ often grazes zero, so the plasmon can be many eV wide, and another zero could have counted. Its energy hasn't been tested against measurement."], "values": {"unscreened_plasma_energy_of_free_electrons_eV": 7.53, "least_unscreened_plasma_energy_over_polarisations_eV": 6.76, "polarisation_of_plasmon_and_onset": "across c", "lowest_plasmon_eV": 10.45, "interband_onset_eV": null, "reflectance_percent": {"450 nm": 83, "550 nm": 84, "633 nm": 80, "650 nm": 81}, "permittivity_at_633_nm": {"ε1": -27, "ε2": 22}, "interband_ε2": {"0.5 eV": 61, "0.75 eV": 79, "1 eV": 93, "1.25 eV": 61, "1.5 eV": 32, "2 eV": 21, "3 eV": 5.5, "5 eV": 3.2}, "plasmonic_quality_−ε1/ε2_at_633_nm": 1.2, "colour_CIELAB": {"L*": 93, "a*": -2, "b*": 0, "C*": 2}, "sunlight_absorbed_by_an_opaque_piece_percent": 16, "daylight_through_a_10_nm_film_percent": 16, "width_of_hyperbolic_range_eV": 0.0, "absorption_of_a_small_sphere_in_water_um2_per_um3": {"400 to 700 nm": 7.7, "700 to 1350 nm": 1.5}, "mean_interband_ε2_from_800_to_2500_nm": 68}, "structure": {"cell": {"a": 4.264, "c": 5.301}, "sites": [["Au", "1a", 0, 0, 0], ["Bi", "2d", "1/3", "2/3", 0.2732]], "relaxed_in": "r²SCAN+rVV10", "starting_structure": "a calculated one from the Alexandria database"}, "ground_state": {"method": "r²SCAN+rVV10", "program": "dft", "energy_above_hull_meV_per_atom": 11, "magnetic_order": "none"}, "notes_on_the_results": {"notes": ["The free electrons' plasma energy is 7.53 eV (7.9 across c and 6.8 along c). The plasmon is given for light polarised across c, where the crystal conducts best. With the transitions between bands, the lowest plasmon lies at 10.45 eV, where that polarisation's ε₁ rises through zero and ε₂, with the free electrons' part, is 1.4.", "Up to 8 eV, the mean ε₂ of the transitions between bands has local peaks of 98 at 0.9 eV and 4.5 at 6.3 eV. For light polarised across c, the ε₂ of the transitions between bands is already over 1 at 0.3 eV, the lowest energy that is looked at, so no onset is given. A clear window, in which it stays under 1 just above the plasmon, is looked for only where the plasmon lies under 5 eV.", "At 633 nm, depending on the polarisation, it reflects 81% across c and 78% along c, a contrast of 3 points.", "Between 0.5 and 5 eV, a small sphere of it in water absorbs with its most prominent peak at 4.64 eV, where its cross-section for each volume is 183 μm² per μm³ and ε is −3.6 + 2.3i for the polarisation that absorbs most. The sphere's plasmon needs ε₁ near −3.5 and a small ε₂.", "The remaining notes are on the crystal's structure and ground state.", "Another structure of this formula, one built by analogy with a form of AuSb₂, in space group Pa-3, lies 11 meV per atom below the crystal."]}, "run_times": {"this_property": ["r²SCAN+rVV10 single point with independent-particle optics (3 atoms, 800 k-points, 49 bands, k·p interpolation between the k-points): 17 s on 4 vCPUs (AMD EPYC)."]}}